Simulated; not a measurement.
{"formula": "InSbS3", "space_group": "Pnma", "property": "point defect", "of": {"defect": "Te on Sb's site"}, "method": {"name": "HSE06 supercell at one k-point, with the atoms relaxed from where r²SCAN+rVV10 left them after a search in PBEsol, and corrected for its size, with r²SCAN+rVV10's changes of energy in a larger supercell of 120 atoms", "program": "VASP 6.6.1, with our DFT code for the band gap and the permittivities, and pydefect 0.10.1 for the correction", "known_error": "Twenty donors' levels were 0.13 eV from measured ones on average, but the eight deeper than 0.1 eV were 0.3 off and the worst 1.2; those tests had no larger supercell and no relaxation in the hybrid."}, "notes": ["Charges from +1 to −1 were calculated, in a supercell of 60 atoms whose images lie 10.1 Å apart. There, at one mean-value k-point, away from Γ, VASP relaxed 13 defect structures with PBEsol, and then, with r²SCAN+rVV10, the best at each charge that the defect held. A relaxation stops, often at its first step in the second functional, once it is predicted to gain under 4 meV more in the first or 8 meV in the second, and that gain is counted. One that runs out of steps may have up to 50 meV left. The size correction (after Kumagai and Oba) uses a static permittivity of 16 to 37 by axis.", "Only the nearest neighbours are listed, so longer bonds may be left out.", "The remaining notes are on the crystal's structure and ground state.", "The gap in r²SCAN+rVV10 is typically 20 to 30% too narrow, by our tests."], "caution": "The crystal's structure or ground state is in some doubt; see the notes after the results.", "values": {"host_band_gap_eV": 2.15, "stable_charges": [1, -1], "further_charges_may_be_stable": true, "transition_levels": [{"charges": "+1/-1", "above_valence_band_eV": 1.48, "below_conduction_band_eV": 0.67}]}, "structure": {"cell": {"a": 9.325, "b": 3.824, "c": 13.277}, "sites": [["In", "4c", 0.1526, 0.25, 0.0438], ["Sb", "4c", 0.0268, 0.25, 0.6505], ["S", "4c", 0.001, 0.25, 0.8833], ["S", "4c", 0.1587, 0.25, 0.484], ["S", "4c", 0.3094, 0.25, 0.2082]], "relaxed_in": "r²SCAN+rVV10", "starting_structure": "a calculated one from the Materials Project"}, "ground_state": {"method": "r²SCAN+rVV10", "program": "our DFT code", "energy_above_hull_meV_per_atom": 0, "magnetic_order": "none"}, "notes_on_the_results": {"notes": ["VASP then relaxed the perfect cell and four of the defect's structures in HSE06, on the same lattice but without dispersion forces. The perfect cell's atoms moved by up to 0.05 Å, which gained 0.19 eV, and the defect's structures were given the same moves beforehand. The valence-band top is the perfect cell's highest level, moved by r²SCAN's step from its k-point to the true top. The gap of 2.15 eV is HSE06's by our DFT code on r²SCAN's structure, plus the 0.01 eV by which relaxing widened it at the cell's k-point. These values leave out spin–orbit coupling, which narrows the ground state's gap by 0.03 eV.", "With r²SCAN+rVV10, VASP also relaxed the states that are stable or nearly so in a larger supercell, of 120 atoms whose images lie 14.8 Å apart, and corrected them likewise. That changed their energies by −0.01 eV at +1, −0.03 eV at 0 and −0.01 eV at −1. HSE06 wasn't run in that cell, and its energies at those charges are given the same changes.", "As the Fermi level rises through the gap, the defect's charge goes from +1 to −1. (+1/−1) lies 1.48 eV above the valence-band top and 0.67 eV below the conduction-band bottom. It takes more than one electron at once, but there the charge 0 lies 0.01 eV higher, so near that a negative U isn't shown.", "Counting from the valence-band top, the study from r²SCAN+rVV10's energies, in HSE06's gap of 2.14 eV on r²SCAN's structure, has (+1/0) at 1.42 eV; (0/−1) at 1.45 eV.", "At a charge of +1, it has 3 S at 2.42 to 2.45 Å, where Sb had 3 S at 2.48 to 2.54 Å. At a charge of −1, it has 3 S at 2.42 to 2.92 Å, where Sb had 3 S at 2.48 to 2.54 Å (of which 1 S is now 3.44 Å away), and lies 0.3 Å off the site, and one S atom has moved 0.9 Å away from the defect's site.", "The defect's own relaxation in HSE06 gained 0.01 eV at +1, 0.02 eV at 0 and 0.04 eV at −1.", "The following capture's numbers are only for information, and aren't settled, since one of its two states isn't counted as stable. At a charge of −1 the defect can capture a hole from the valence-band top, which frees 1.47 eV. The atoms then move, by 5.7 amu^½ Å in mass-weighted distance, and give 0.56 eV to phonons, so the emission peaks at 0.91 eV. Of that relaxation, 0.13 eV is the correction for the cell's size, mostly for the ions' polarisation beyond it. The motion and its forces are only those within the cell. By the forces that set off that motion, the phonons' mean energy is 18 meV, and so the Huang–Rhys factor is 31. That makes the band 0.24 eV wide at half its height in the cold, and 0.41 eV at 300 K. The two states' parabolas cross 0.36 eV up, which is the classical barrier to capture without light. Any error in HSE06's gap passes into these energies. This capture is at the level (0/−1), 1.47 eV above the valence-band top and 0.68 eV below the conduction-band bottom. That isn't among the levels above, since the state at a charge of 0 misses being stable by 0.01 eV where it comes nearest. In that state, with one unpaired electron and 80% of the atoms' spin on one Te and one S, it has 2 S at 2.39 to 2.45 Å, where Sb had 3 S at 2.48 to 2.54 Å (of which 1 S is now 2.97 Å away), and lies 0.3 Å off the site.", "The remaining notes are on the crystal's structure and ground state.", "Learned potentials relaxed some other structures of this formula and put them higher, and DFT didn't calculate them, so one may still be lower."]}, "run_times": {"this_property": ["Our DFT code, r²SCAN single point, 2 runs (20 atoms): 11 s (20 k-points) and 27 s (84 k-points) on 4 vCPUs (AMD EPYC).", "Our DFT code, r²SCAN single point with band energies, 2 runs (20 atoms, 20 k-points): 8 s (bands at 24 k-points) and 14 s (bands at 67 k-points) on 16 vCPUs (AMD EPYC).", "Our DFT code, r²SCAN single point with band energies (20 atoms, 48 k-points, bands at 4 k-points): 20 s on 4 vCPUs (AMD EPYC).", "Our DFT code, HSE06 single point with band energies (20 atoms, 24 k-points, bands at 7 k-points): 4.7 min on 16 vCPUs (AMD EPYC).", "Our DFT code, r²SCAN DFPT Γ-point phonons, permittivity and Born charges with their ground state (20 atoms, 36 k-points, further k-points of its own for the field's response): 95 s on 16 vCPUs (AMD EPYC).", "pydefect, finite-size charge corrections, 24 runs: 2 to 3 s each on 4 vCPUs, summing to 65 s.", "Its runs, timed or not, include those on the perfect crystal, and the semilocal search for the defect's structures."]}}